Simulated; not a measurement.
{"formula": "BaH2", "space_group": "Pnma", "property": "Seebeck coefficient against doping and temperature", "of": {"carriers": "electrons"}, "method": {"name": "Boltzmann equation at a constant relaxation time, on HSE06's bands with spin–orbit coupling, as our own script fitted them to its levels and r²SCAN's", "program": "The DFT code and BoltzTraP2 26.3.1", "known_error": "In our only tests with gaps over 1 eV in r²SCAN, on three oxides and TiCoSb, whose gaps reach 2.2 eV, it fell short of all 14 measured coefficients, typically by a third."}, "notes": ["BoltzTraP2 interpolated the bands from 330 k-points that symmetry leaves distinct, and misses further points near the edges by about 3 meV.", "Each mass is that of one parabolic band with as many electrons and the same conductivity or Seebeck coefficient.", "The values without an axis are for grains of all orientations side by side.", "While one sign of carrier conducts, the coefficient depends on how the relaxation time changes with energy, and not on its length. The second set of values has scattering in proportion to the density of states, which in doped crystals missed measurements by more, nearly always falling short, and sometimes had the wrong sign.", "The highest power factor is sought among the dopings of 10¹⁷ to 10²¹ per cm³ that give the coefficient the carriers' own sign, and leave the Fermi level within 0.5 eV of the gap.", "Doping only moves the Fermi level in the static crystal's bands, which is crude at 10²¹ per cm³. Phonon drag and polarons are left out, and whether the crystal can be so doped or so heated isn't calculated.", "The remaining notes are on the crystal's structure and ground state.", "The gap in r²SCAN is typically 20 to 30% too narrow, by our tests."], "caution": "The crystal's structure or ground state is in some doubt; see the notes after the results.", "structure": {"cell": {"a": 6.806, "b": 4.147, "c": 7.867}, "sites": [["Ba", "4c", 0.2394, 0.25, 0.1136], ["H", "4c", 0.3545, 0.25, 0.4292], ["H", "4c", 0.4712, 0.25, 0.8197]], "relaxed_in": "r²SCAN", "starting_structure": "a measured one from the Crystallography Open Database"}, "values": {"net_doping_per_cm3": [1e+18, 1e+19, 1e+20, 1e+21], "seebeck_coefficient_microvolt_per_K": {"300 K": [-553, -356, -171, -50], "600 K": [-645, -447, -254, -94], "900 K": [-701, -502, -307, -133]}, "seebeck_coefficient_with_scattering_by_density_of_states_microvolt_per_K": {"300 K": [-503, -307, -129, -24], "600 K": [-592, -394, -202, -46], "900 K": [-641, -443, -248, -72]}, "seebeck_coefficient_by_axis_microvolt_per_K": {"a": {"300 K": [-549, -352, -170, -46], "600 K": [-641, -443, -250, -87], "900 K": [-693, -495, -300, -123]}, "b": {"300 K": [-553, -356, -170, -50], "600 K": [-644, -446, -253, -90], "900 K": [-696, -498, -302, -123]}, "c": {"300 K": [-557, -360, -174, -54], "600 K": [-653, -455, -262, -110], "900 K": [-718, -520, -325, -157]}}, "conductivity_over_relaxation_time_1e18_per_ohm_m_s": {"300 K": [0.044, 0.44, 4.3, 39], "600 K": [0.041, 0.41, 4.1, 37], "900 K": [0.038, 0.38, 3.8, 34]}, "conductivity_over_relaxation_time_by_axis_1e18_per_ohm_m_s": {"a": {"300 K": [0.049, 0.49, 4.7, 41], "600 K": [0.045, 0.45, 4.4, 38], "900 K": [0.041, 0.41, 4.0, 34]}, "b": {"300 K": [0.052, 0.52, 5.1, 46], "600 K": [0.049, 0.49, 4.8, 43], "900 K": [0.045, 0.45, 4.4, 38]}, "c": {"300 K": [0.03, 0.3, 3.0, 29], "600 K": [0.03, 0.3, 3.0, 29], "900 K": [0.029, 0.29, 2.9, 29]}}, "fermi_level_above_the_conduction_band_bottom_eV": {"300 K": [-0.1, -0.04, 0.03, 0.21], "600 K": [-0.26, -0.14, -0.01, 0.19], "900 K": [-0.44, -0.26, -0.08, 0.17]}, "conductivity_mass_in_electron_masses": {"300 K": [0.65, 0.65, 0.66, 0.73], "600 K": [0.68, 0.68, 0.69, 0.77], "900 K": [0.74, 0.74, 0.75, 0.84]}, "seebeck_mass_in_electron_masses": {"300 K": [1.6, 1.6, 1.6, 1.7], "600 K": [1.6, 1.6, 1.6, 1.7], "900 K": [1.7, 1.7, 1.7, 1.7]}, "highest_power_factor_over_relaxation_time_1e10_W_per_m_K2_s": {"300 K": 13, "600 K": 36, "900 K": 60}, "doping_at_that_power_factor_per_cm3": {"300 K": 2e+20, "600 K": 5e+20, "900 K": 8e+20}, "seebeck_coefficient_at_that_power_factor_microvolt_per_K": {"300 K": -129, "600 K": -140, "900 K": -148}, "gap_of_these_bands_eV": 3.83}, "ground_state": {"method": "r²SCAN", "program": "dft", "energy_above_hull_meV_per_atom": 0, "magnetic_order": "none"}, "notes_on_the_results": {"notes": ["The bands are r²SCAN's, corrected by a fit to HSE06's own levels at 51 k-points. Near the edges the fit misses a point that is left out of it by about 3 meV, on average.", "The bands have a gap of 3.83 eV, against a gap of 3.30 eV in r²SCAN with spin–orbit coupling.", "Within 0.3 eV of their bottom, the conduction bands have minima at a point near k = (0.42, 0.34, 0) (4 valleys). Here k is in the reciprocal axes of the conventional cell. Valleys with a barrier of under 15 meV between them count as one.", "The remaining notes are on the crystal's structure and ground state.", "Learned potentials relaxed some other structures of this formula and put them higher, and DFT didn't calculate them, so one may still be lower."]}, "run_times": {"this_property": ["r²SCAN+SOC single point with band energies, 6 runs (12 atoms, 54 k-points): from 5 s (bands at 4 k-points) to 43 s (bands at 185 k-points) on 16 vCPUs, summing to 1.8 min.", "Gaussian-process model of a hybrid's correction to the bands, 3 runs: 2 to 3 s each on 4 vCPUs (AMD EPYC), summing to 8 s.", "HSE06+SOC single point with band energies, 2 runs (12 atoms, 45 k-points, light settings): 39 s (bands at 22 k-points) and 1.9 min (bands at 17 k-points) on 16 vCPUs.", "BoltzTraP2, band interpolation and Boltzmann transport (12 atoms, 10 bands, 330 irreducible k-points): 16 s on 4 vCPUs (AMD EPYC).", "BoltzTraP2, band interpolation and search for valleys (12 atoms, 10 bands, 330 irreducible k-points): 10 s on 4 vCPUs (AMD EPYC).", "Together these used 72 vCPU-minutes."]}}